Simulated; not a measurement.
{"formula": "Y3Au4Al7", "space_group": "C2/m", "property": "Mössbauer parameters", "of": {"nucleus": "197Au"}, "method": {"name": "r²SCAN", "program": "dft", "known_error": "Those of linear gold(I) were 11 to 38% too small, and those of square-planar gold(III) up to 1.9 mm/s off, most of all where the measured one is near zero."}, "notes": ["Spin–orbit coupling is left out, which can move the gradients at and beside Au. In our tests it moved some heavy elements' by next to nothing, and Bi's in Bi₂Se₃ by over half.", "The line was fitted to shifts from −1.47 to +2.45 mm/s, so one outside that range may be further off."], "structure": {"cell": {"a": 15.971, "b": 4.275, "c": 9.713, "beta": 126.58}, "sites": [["Y", "2a", 0, 0, 0], ["Y", "4i", 0.3113, 0, 0.3126], ["Au", "4i", 0.1257, 0, 0.8484], ["Au", "4i", 0.3448, 0, 0.7253], ["Al", "2c", 0, 0, 0.5], ["Al", "4i", 0.153, 0, 0.4243], ["Al", "4i", 0.3242, 0, 0.9689], ["Al", "4i", 0.4972, 0, 0.7051]], "relaxed_in": "r²SCAN", "starting_structure": "a calculated one from the Alexandria database"}, "values": {"sites": {"Au1": {"isomer_shift_mm_per_s": null, "quadrupole_splitting_mm_per_s": 2.08, "Vzz_1e21_V_per_m2": 19.1, "asymmetry": 0.39, "Vzz_axis": "at 67° to its shortest bond (to Al)"}, "Au2": {"isomer_shift_mm_per_s": null, "quadrupole_splitting_mm_per_s": 0.85, "Vzz_1e21_V_per_m2": 7.31, "asymmetry": 0.75, "Vzz_axis": "at 85° to its shortest bond (to Al)"}}}, "ground_state": {"method": "r²SCAN", "program": "dft", "energy_above_hull_meV_per_atom": 0, "magnetic_order": "none"}, "notes_on_the_results": {"notes": ["The parameters are for atoms at rest. Velocities are for the γ ray of 77.3 keV. The splitting has the sign of eQVzz, for the ground level's tabulated quadrupole moment Q of +547 mb (Stone, IAEA, INDC(NDS)-0833, 2021). A site's number counts its element's sites in the structure's order.", "At Au1 the isomer shift comes out as +4.91 mm/s.", "At Au2 the isomer shift comes out as +5.24 mm/s.", "By Löwdin's projections in the DFT code, Au1's d orbitals hold 9.53 electrons, and dxy + dx²−y² − (dxz + dyz)/2 − dz² is −0.01, with z along the axis of Vzz; Au2's d orbitals hold 9.52 electrons, and dxy + dx²−y² − (dxz + dyz)/2 − dz² is −0.02, with z along the axis of Vzz. These counts move charge from anions to cations, so they compare only between sites with like neighbours, and to about 0.03 electron. A positive imbalance makes Vzz more positive, but uneven p orbitals, which aren't counted, often outweigh it.", "The isomer shift is against a source in Pt, from the density at the nucleus by a straight line that is fitted to the measured shifts of 12 sites. It misses those by nearly a fifth of their range, so the shift isn't given as a value."]}, "run_times": {"this_property": ["r²SCAN single point with electric field gradients (14 atoms, 675 k-points): 3.8 min on 4 vCPUs (Intel Xeon).", "r²SCAN single point with electric field gradients on a coarser k-mesh as a check (14 atoms, 375 k-points): 38 s on 4 vCPUs (Intel Xeon).", "r²SCAN single point (14 atoms, 375 k-points): 16 s on 16 vCPUs (AMD EPYC).", "Together these used 22 vCPU-minutes."]}}